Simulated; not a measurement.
{"formula": "Pd(NO3)2", "space_group": "P2_1/c", "property": "core-level binding energy in X-ray photoemission", "of": {"line": "O 1s"}, "method": {"name": "HSE06 without the valence electrons' spin–orbit coupling, with a core electron taken out of one atom in a supercell of 72 atoms, and the valence electrons relaxed (ΔSCF)", "program": "dft", "known_error": "In our tests without moments, this calculation in HSE06 missed 25 measured lines of B to Ti by 0.45 eV on average, mostly on the low side."}, "notes": ["The hole leaves the supercell charged. The DFT code adds 0.58 eV for its periodic images, with the electrons' permittivity of 3.3 to 4.5 that it gives in r²SCAN.", "Counted from the valence band's top, an energy tells as much of that top as of the atom's charge, and a spectrum that is counted from the Fermi level would lie higher.", "The sites of O are numbered as the structure lists them, and a value without a site is the mean over its atoms.", "The energies are the calculation's own, with no measured line to set their scale. In the supercell, the DFT code's search for a lower state of the electrons was off. Satellites, vibrations and surfaces are left out.", "The remaining notes are on the crystal's structure and ground state.", "In our tests on compounds of Rh, Ir, Pd, Pt or Au with oxygen or a halogen, the gap in r²SCAN+rVV10 was typically 30 to 50% narrower than HSE06's, which may itself be too wide."], "values": {"binding_energy_from_the_valence_band_top_eV": 530.15, "binding_energy_from_the_valence_band_top_by_site_eV": {"O1": 530.28, "O2": 530.2, "O3": 529.96}, "counted_from": "the valence band's top"}, "structure": {"cell": {"a": 4.61, "b": 5.93, "c": 8.138, "beta": 108.53}, "sites": [["Pd", "2a", 0, 0, 0], ["N", "4e", 0.2939, 0.1848, 0.328], ["O", "4e", 0.031, 0.1935, 0.2099], ["O", "4e", 0.3315, 0.1919, 0.9614], ["O", "4e", 0.5015, 0.0684, 0.3171]], "relaxed_in": "r²SCAN+rVV10", "starting_structure": "a calculated one from the Materials Project"}, "ground_state": {"method": "r²SCAN+rVV10", "program": "dft", "energy_above_hull_meV_per_atom": 0, "magnetic_order": "none"}, "notes_on_the_results": {"notes": ["The same calculation in plain r²SCAN gives a mean of 531.69 eV. Part of that difference is the core's own, and alike in all of the element's crystals."]}, "run_times": {"this_property": ["HSE06 single point (18 atoms, 32 k-points): 19 s on 16 vCPUs (AMD EPYC).", "r²SCAN DFPT permittivity and Born charges with their ground state (18 atoms, 90 k-points, further k-points of its own for the field's response): 12 s on 16 vCPUs (AMD EPYC).", "pydefect, image-charge correction: 1 s on 4 vCPUs (Intel Xeon).", "HSE06 ΔSCF core-level binding energy from a ground state and a spin-polarised core-hole run, 3 runs (72 atoms, 2×2×2 k-mesh): 30 to 36 min each on 32 vCPUs, summing to 97 min.", "r²SCAN+rVV10 single point (18 atoms, 32 k-points): 9 s on 4 vCPUs (AMD EPYC).", "r²SCAN single point (18 atoms, 32 k-points): 6 s on 4 vCPUs (AMD EPYC).", "r²SCAN ΔSCF core-level binding energy from a ground state and a spin-polarised core-hole run, 3 runs (72 atoms, 2×2×2 k-mesh): 51 to 88 s each on 16 vCPUs (AMD EPYC), summing to 3.7 min.", "Together these used 53 vCPU-hours."]}}